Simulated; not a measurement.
{"formula": "Ag14AlSn", "space_group": "Amm2", "property": "relaxed structure and formation energy", "method": {"name": "r²SCAN", "program": "dft", "known_error": "On alloys and other crystals with few anions or none in our tests, it missed measured formation enthalpies by 0.05 eV per atom and volumes by 1.5% on average. Its competing phases and elements may have used any of our builds. Put on one zero, their energies agreed within 0.13 meV per atom in nine of ten, but about one magnetic run in fifty ended in another state."}, "notes": ["A learned potential took the relaxation's first steps, and DFT finished it. No distortion of lower symmetry was looked for, except any that an order of spins or orbitals brings, so the crystal may be unstable against one.", "The values with spin–orbit coupling rest on a further run, with no atom moved. All the others leave it out.", "The hull is built from a list of measured and predicted phases of these elements, in the same method. Most of those were relaxed by a learned potential and then loosely by DFT, which in a few left the potential's cell as it was.", "In our tests the cohesive energies of 22 transition metals missed by 0.4 eV per atom on average, and a compound carries its elements' errors in proportion.", "The states at the Fermi level are averaged over about 0.1 eV.", "A label such as Ag1 counts that element's sites, in the structure's order.", "The formation energy is relative to fcc Ag, fcc Al and grey Sn.", "Our list of phases has no other structure of this formula, so none was compared.", "r²SCAN puts grey tin, the reference for Sn, about 0.1 eV per atom too far below white tin, the metal (against the real difference in Mehl et al., arXiv:2010.07168). So a metal's formation energy can be about 0.1 eV too high for each Sn atom, as our fit to measured intermetallics also finds, with a wide scatter. That changes its energy above the hull only where elemental Sn is a competing phase."], "structure": {"cell": {"a": 9.489, "b": 5.879, "c": 10.077}, "sites": [["Ag", "2a", 0, 0, 0], ["Ag", "2a", 0, 0, 0.5004], ["Ag", "4c", 0.2442, 0, 0.1671], ["Ag", "4c", 0.252, 0, 0.6695], ["Ag", "4d", 0, 0.2481, 0.75], ["Ag", "4e", 0.5, 0.2485, 0.0846], ["Ag", "8f", 0.2487, 0.2456, 0.9182], ["Al", "2b", 0.5, 0, 0.8339], ["Sn", "2b", 0.5, 0, 0.3349]], "relaxed_in": "r²SCAN", "before_relaxation": {"source": "a calculated one from the Alexandria database", "space_group": "Amm2", "cell": {"a": 9.499, "b": 5.975, "c": 10.273}, "sites": [["Ag", "2a", 0, 0, 0], ["Ag", "2a", 0, 0, 0.5001], ["Ag", "4c", 0.2447, 0, 0.1668], ["Ag", "4c", 0.2527, 0, 0.6694], ["Ag", "4d", 0, 0.248, 0.7503], ["Ag", "4e", 0.5, 0.2482, 0.0844], ["Ag", "8f", 0.2496, 0.245, 0.9181], ["Al", "2b", 0.5, 0, 0.8337], ["Sn", "2b", 0.5, 0, 0.3342]]}}, "values": {"formation_energy_eV_per_atom": 0.014, "energy_above_hull_meV_per_atom": 34, "cohesive_energy_eV_per_atom": 2.92, "band_gap_eV": 0.0, "states_at_fermi_level_per_eV_per_atom": 0.25, "unenhanced_sommerfeld_coefficient_mJ_per_K2_per_mol_of_atoms": 0.58, "density_g_per_cm3": 9.78, "volume_Å3_per_atom": 17.57, "magnetic_order": "none", "formation_energy_with_spin_orbit_eV_per_atom": 0.014, "band_gap_with_spin_orbit_eV": 0.0, "states_at_fermi_level_with_spin_orbit_per_eV_per_atom": 0.25, "dimensions_of_bonding": 3, "is_polar": true, "nearest_neighbours_Å": {"Ag–Ag": 2.86, "Ag–Al": 2.88, "Ag–Sn": 2.91}, "neighbours": {"Ag1, Ag2 and Ag5": "12 Ag at 2.86 to 2.96 Å [anticuboctahedron]", "Ag3": "11 Ag at 2.86 to 2.95 Å and 1 Sn at 2.96 Å [cuboctahedron]", "Ag4": "1 Al at 2.88 Å and 11 Ag at 2.89 to 2.94 Å [cuboctahedron]", "Ag6": "8 Ag at 2.91 to 2.96 Å, 2 Sn at 2.91 and 2.92 Å and 2 Al at 2.92 Å [anticuboctahedron]", "Ag7": "10 Ag at 2.89 to 2.99 Å, 1 Al at 2.91 Å and 1 Sn at 2.94 Å [cuboctahedron]", "Al": "10 Ag (2 at 2.88, 4 at 2.91 and 4 at 2.92 Å) and 2 Sn at 2.94 Å [anticuboctahedron]", "Sn": "10 Ag at 2.91 to 2.96 Å and 2 Al at 2.94 Å [anticuboctahedron]"}, "lowest_mixture_of_other_formulas": [{"formula": "Ag", "share_of_atoms": 0.625}, {"formula": "Ag4Al", "space_group": "P2_13", "share_of_atoms": 0.312, "formation_energy_eV_per_atom": -0.062, "structure_is_by_analogy": true}, {"formula": "Sn", "share_of_atoms": 0.062}], "energy_above_that_mixture_meV_per_atom": 34}, "notes_on_the_results": {"notes": ["No lower state came from starting with parallel spins."]}, "run_times": {"relaxation_and_ground_state": ["The learned potential PET-MAD, first guess at the structure, which DFT may not use (16 atoms): 11 s on 4 vCPUs (AMD EPYC).", "r²SCAN single point, 2 runs (16 atoms): 37 s (120 k-points, light settings) and 45 s (32 k-points, spin-polarised) on 4 vCPUs (Intel Xeon).", "r²SCAN single point, 3 runs (16 atoms): from 10 s (120 k-points, spin-polarised, light settings) to 25 s (864 k-points) on 16 vCPUs, summing to 58 s.", "r²SCAN relaxation, 2 runs (16 atoms, 5 steps): 12 s (144 k-points) and 83 s (864 k-points) on 16 vCPUs.", "r²SCAN single point with band energies (16 atoms, 180 k-points, bands at 178 k-points): 23 s on 16 vCPUs (AMD EPYC).", "r²SCAN single point with density of states (16 atoms, 75 k-points, 600-point k-mesh for the density of states): 13 s on 16 vCPUs (AMD EPYC).", "r²SCAN+SOC single point with density of states (16 atoms, 75 k-points, 600-point k-mesh for the density of states): 2.2 min on 16 vCPUs (Intel Xeon).", "Together these used 93 vCPU-minutes."]}}